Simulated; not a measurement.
{"formula": "Ru3Rh6Pt2", "space_group": "P-1", "property": "orbital make-up of the electronic states", "method": {"name": "r²SCAN, with Löwdin's projections of the states", "program": "our DFT code", "known_error": "In our tests on 61 crystals, our DFT code and VASP agreed within 0.05 eV on a centre and 1 point on a share nine times in ten, but another choice of orbitals often changes a share by 10 to 60% of itself, and typically moves a centre by 0.1 eV, or by 0.3 for an early metal's d and 0.7 for a metal's p."}, "notes": ["Our DFT code projects the states on free atoms' orbitals, made orthogonal by Löwdin's method, and our own script averages over energy, so counts and shares are approximate.", "A shell's centre is the mean energy of the middle 80% of its filled states, over all its element's atoms, and its marks are the means around their 10% and 90% points. Its count includes its share of the bonds, so a formally empty shell has one too.", "Energies are from the Fermi level, and states are counted down to −12 eV. A shell may have gaps between its marks, so its centre is a mean and needn't be a level. Weight in a distant band can pull a mark far out, and the centre too.", "Densities of states are of both spins, and are converged to about 5%, except beside narrow peaks and in dips. Those at the Fermi level are averaged over about 0.1 eV, so beside a steep edge they take in its tail.", "The rest of the states lies in shells that aren't named, such as most elements' outer s, or in no orbital, as between the atoms. Most metals' empty p shells aren't projected on, so their neighbours' counts and shares take in part of that weight.", "These states are calculated without spin–orbit coupling, which would split Pt 5d."], "structure": {"cell": {"a": 4.674, "b": 6.046, "c": 6.043, "alpha": 107.63, "beta": 104.98, "gamma": 97.44}, "sites": [["Ru", "1a", 0, 0, 0], ["Ru", "2i", 0.3669, 0.2808, 0.4519], ["Rh", "2i", 0.1824, 0.6416, 0.7278], ["Rh", "2i", 0.2775, 0.4531, 0.0953], ["Rh", "2i", 0.4579, 0.0891, 0.8205], ["Pt", "2i", 0.0905, 0.8173, 0.3617]], "relaxed_in": "r²SCAN", "starting_structure": "a calculated one from the Alexandria database"}, "values": {"filled_shells": {"Ru 4d": {"electrons_per_atom": 7.1, "centre_eV": -3.08, "lower_mark_eV": -5.8, "upper_mark_eV": -0.6}, "Rh 4d": {"electrons_per_atom": 8.1, "centre_eV": -3.15, "lower_mark_eV": -5.7, "upper_mark_eV": -0.8}, "Pt 5d": {"electrons_per_atom": 8.8, "centre_eV": -4.12, "lower_mark_eV": -6.2, "upper_mark_eV": -1.2}}, "states_at_the_fermi_level_per_eV_per_atom": 1.05, "mean_states_per_eV_per_atom_in_ranges_from_the_fermi_level": {"−1.5 to 0 eV": 1.16, "−0.3 to 0 eV": 1.06, "0 to 0.3 eV": 1.11, "0 to 1.5 eV": 1.11}, "shares_at_the_fermi_level_percent": {"Rh 4d": 54, "Ru 4d": 29, "Pt 5d": 12, "the rest": 5}, "states_at_the_fermi_level_per_eV_per_atom_of_its_element": {"Ru 4d": 1.11, "Rh 4d": 1.04, "Pt 5d": 0.68}}, "ground_state": {"method": "r²SCAN", "program": "our DFT code", "energy_above_hull_meV_per_atom": 29, "magnetic_order": "none"}, "notes_on_the_results": {"notes": ["Within 1.5 eV of the Fermi level the density of states, per eV and atom and averaged over about 0.1 eV, is highest (1.62) at +0.65 eV. Within 1.5 eV of the Fermi level it is lowest (0.27) at the upper end of that range."]}, "run_times": {"this_property": ["Our DFT code, r²SCAN single point with density of states (11 atoms, 392 k-points, 2,160-point k-mesh for the density of states): 2.5 min on 16 vCPUs (Intel Xeon)."]}}